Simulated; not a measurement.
{"film": "amorphous In–Ga–Zn oxide (In:Ga:Zn = 1:3:6)", "defect": "a proton", "series": "Protons in whole cells of amorphous In–Ga–Zn oxides, from film to film", "method": "Plane-wave PAW DFT in our DFT code, at the one k-point (¼, ¼, ¼) and at the film's own fixed lattice. r²SCAN found the structures, with the middle of a smooth cutoff at 330 eV in the searches and then at 540 eV. HSE06, DD-PBE0 and HISS are single points at those structures, at 510 eV. DD-PBE0 has 1/ε∞ = 0.288 of exact exchange, by the film's calculated ε∞, and HISS is a double range-separated hybrid. An even number of electrons was relaxed without spin, and then tested for a lower magnetic state in r²SCAN, but not in the hybrids. \"HSE06, relaxed\" has each structure converged again in HSE06. The search alone was at the k-point (½, ½, ½). A site is named by the metals about its O in the perfect film. The proton was relaxed from three starts on every O, and from more on the lower ones, with no anneal of the film. The hydride was relaxed in holes throughout the cell, and again about the lowest. A minimum or a hop wasn't kept if its atoms that move over 0.5 Å are 20 or more, and form a chain across the cell, and so join their own images. A glass can relax for good when it's disturbed. So at low or limiting minima the defect was undone and the film relaxed, and any gain of over 0.05 eV was added back there, and at each minimum that is nearer to that film than to the first. That test can miss a gain, so a low site may still owe some of its depth to one. It can also find a gain that a form hadn't taken, which puts that form too high. At −1, H was also searched throughout the cell as a hydroxyl beside two electrons that metals trap, mostly by drawing two metals together as the O between them made way. That search was at (¼, ¼, ¼), and passed over any form whose undoing left the glass itself lower. Each such form has its own correction for images. It had no hops, so how fast it arises is unknown. Hops between those minima were then tried in rounds, the likeliest to carry the flow first, by nudged elastic bands or from guessed saddles, and each saddle was converged and relaxed down both sides. It gets the lesser of their gains, and lies no lower than either. A converged elastic band also joins its own ends, at its top, and a low one that failed to was run longer, with twice the images. A band can step over a narrow saddle or a gain, or pass through a minimum or a hop that spans the cell, and so may join its ends too low. The search paired only minima whose O lie within 3.5 Å in the perfect film, and tried at most two hops between two O. But the film can shift two O together, so a last stage also allowed pairs whose O lie further apart, and any hop that was guessed to be low. It tried those that were likely to lower the way across, in up to six rounds. The long-range barrier is the top of the lowest way that was found from a site to its own periodic image, over the cell's lowest site, without the zero-point energy. The diffusivity D is that of one defect in equilibrium on the whole periodic network, as the mean of three axes. The search aims at the lowest way in any direction, so D is often that of one channel, which repeats from cell to cell. Rates are from harmonic transition-state theory with quantum modes and no thermal expansion, times Skodje and Truhlar's tunnelling factor for a parabolic barrier. A prefactor is one saddle's rate divided by exp(−barrier/kT), so it includes the zero-point energy, which the barrier leaves out. Every method's rate has r²SCAN's prefactor, in which any other mode within 15 cm⁻¹ of zero counts as 15. The modes are the whole cell's, at the search's settings. A site's share of the time includes its vibrations' free energy, and a rate from the lowest site counts only for that site's share. Only the sites and saddles that matter most were converged at 540 eV, and have their own hybrids and modes. The rest keep the search's energies, moved as those moved on average, though a hybrid can reorder them by a few tenths of an eV. A linear fit of ours, of the hybrids' energies to interatomic distances, then picked any further minima of charge +1 that a hybrid might put under the lowest, and up to three of those were converged too. One was passed over if it lay in another relaxed film, or if its own or a neighbour's undoing showed a gain in r²SCAN, or by that fit one of over half its depth in a hybrid. No value is the fit's. It also picked saddles to converge, where their assumed heights made a hybrid's way across seem too low or too high. A step's free energy is never taken as lower than that of either end. Where unconverged minima more than halved D in that way, the weightiest were converged too. A missed hop would make D too low, and a missed deeper site too high. A real film also has rarer and deeper sites than one cell, and other defects that trap, so fewer defects should move more slowly there. A formation energy has the Fermi level at the same method's conduction edge, with the atoms at rest, counts O from ½O₂ and H from ½H₂, and has Kumagai and Oba's correction for a charge's images, as the mean over the cell's converged structures at that charge. The level is the Fermi level at which the lowest forms that were found at the two charges tie, wherever they lie in the cell. It's counted from that edge, so one in the gap is negative. D at the edge is for the Fermi level at the conduction edge, if the proton freely becomes the cell's lowest hydride or, where that was searched, its lowest hydroxyl beside two trapped electrons, which are assumed not to move. It counts H's own three modes in each. A hydride can in fact hop, which may raise it by several decades where the (+1/−1) level is in the gap, while a lower form at −1 would lower it. In, Ga and Zn count as bonded to O within 2.65, 2.35 and 2.5 Å, and to H within 2.45, 2.2 and 2.25. A bond to O is broken or made if it passes that by 0.15 Å on both sides.", "film's_making": "The film is modelled by 8 cubic, periodic and stoichiometric cells of 154 atoms, with no surface and no hydrogen of their own. A learned potential cooled each from a melt, at 10 K/ps from 1,900 to 700 K, at no pressure. r²SCAN relaxed the cells to zero pressure, though a cube keeps a shear stress of about 1 GPa, and aged them: it put a vacancy (neutral, and +2) or a proton at each O, or a hydride beside each metal atom, relaxed, undid that and relaxed again, and kept any form that was over 0.04 eV lower with no O–O or metal–metal bond. A wider search can still find lower ones. A sputtered or ALD film isn't made so, and its structure may differ.", "known_errors": "In six cells of different compositions, r²SCAN's search went on with more starts at every O and about 70% more hops, but within its limits on which minima it pairs. That moved the barrier by at most 0.04 eV (3%), and D at 300 °C by at most 0.4 of a decade. An anneal by a learned potential, of 32 ps at up to 900 K, then led to a deeper site in two, by 0.12 and 0.18 eV (9 and 15% of the barrier, and about a decade in D), or in all six, by up to 0.5, if changes that span the cell count. In 14 cells the lowest site and the two weightiest saddles were converged again in a cell eight times as large, in r²SCAN at the lower cutoff and with no new search. The heights of 27 saddles moved by 0.12 eV (root mean square; 9% of the mean barrier), and by up to 0.3, while 1 didn't converge. None of those cells was of lowered density. Some of a site's depth in a hybrid may be a gain of the film's that r²SCAN lacks. The remaining tests were of single hops in such films. At the full cutoff and with opposite finite differences, 12 hops' r²SCAN prefactors moved by 0.08 of a decade (root mean square; 20%), but the harmonic approximation itself wasn't tested. At the same structures, 31 r²SCAN barriers differed in VASP by 0.05 eV (root mean square; 6%). Against the RPA at the same structures, 36 barriers of defects with H were on average 12% lower in r²SCAN, and 7 to 8% in HSE06 and DD-PBE0, while HISS's scattered by 12%. For 24 of bare vacancies, the root mean square difference was 5% in HSE06 and DD-PBE0, 10% in r²SCAN and 14% in HISS.", "lab_check": "For H⁺ in crystalline In₂O₃, HSE06's diffusivity at 450 °C was 6 times the measured one, within our bar of 30 times, but its activation energy was 44% (0.21 eV) too high, which misses our bar of 25%. In amorphous InGaZnO₄, HSE06's diffusivity (a geometric mean of eight cells) was off from four measured ones by a factor of 12 (from the logarithms' root mean square), within the bar of 30, being about 12 times too low at 100 °C and 19 times too high at 400. Its activation energy was 54% (0.44 eV) over the slope through those four, which misses the bar of 25%, and the other methods' were 46 to 68% over. The search was widened after the first comparison, in which HSE06 had a factor of 14 and 61%. The four are from one study, by way of a later paper's figure, of films rich in H whose ratio we took to be 1:1:1, and don't lie on one line: deuterium's slope up to 200 °C is 0.89 eV, and H's from 300 °C is 1.29. In crystalline ZnO, where we set no bar as measured slopes disagree, HSE06's diffusivity at 300 °C was about 85 times two measured ones, which traps may lower. Models of films' anneals and transistors' drift that were built on like calculations have missed their tests against measurements.", "cell": {"name": "cell 7", "atoms": "In7 Ga21 Zn42 O84", "side_Å": 12.59, "film's_density_g/cm³": 5.44, "defects_per_cm³": "5e+20"}, "search": "384 relaxations and 376 tried hops (16 of them in the last stage) gave 325 minima and 278 saddles that were kept. Of those, 6 sites and 18 tops were converged at 540 eV and kept, which in r²SCAN at 300 °C have 97% of the defect's time and 83% of the resistance. The main ones are given.", "lowest_sites": [{"site": "O 112 (GaZn3)", "hydrogen": [{"nearest_O_Å": 0.996, "next_O_Å": 1.65, "between_those_O_Å": 2.64, "nearest_O's_metals": "Zn at 2.01 Å (4 O), Zn at 2.01 Å (4 O), Ga at 2.03 Å (5 O)", "Bader_charge_e": 0.62}], "film's_change": {"furthest_move": "Zn by 0.94 Å", "move_over_0.5_Å": "1 Zn and 1 O", "bonds_broken": "1 Zn–O", "bonds_made": "1 Zn–O"}, "over_the_lowest_eV": {"r²SCAN": 0.0, "HSE06": 0.0, "DD-PBE0": 0.0, "HISS": 0.0, "HSE06, relaxed": 0.0}, "share_of_the_defect's_time_in_r²SCAN": {"100 °C": "56%", "400 °C": "34%"}}, {"site": "O 97 (In2Zn)", "hydrogen": [{"nearest_O_Å": 0.966, "next_O_Å": 2.62, "between_those_O_Å": 3.57, "nearest_O's_metals": "Zn at 2.08 Å (4 O), In at 2.22 Å (6 O), In at 2.35 Å (6 O)", "Bader_charge_e": 0.56}], "film's_change": {"furthest_move": "In by 0.24 Å"}, "over_the_lowest_eV": {"r²SCAN": 0.03, "HSE06": 0.06, "DD-PBE0": 0.04, "HISS": 0.0, "HSE06, relaxed": 0.06}, "share_of_the_defect's_time_in_r²SCAN": {"100 °C": "40%", "400 °C": "44%"}}], "lowest_way_across_in_r²SCAN": {"steps": 14, "sites": "O 95 (InZn2), O 93 (Ga2Zn), O 103 (InGa2), O 87 (InZn2), O 71 (GaZn2), O 128 (InGaZn), O 95 (InZn2)"}, "limiting_steps": [{"step": "the proton turns on its O", "top": "a saddle", "sites": ["InZn2"], "H_moves_Å": 2.33, "film's_change": {"furthest_move": "O by 0.39 Å"}, "hydrogen": [{"nearest_O_Å": 0.964, "next_O_Å": 2.51, "between_those_O_Å": 3.23, "nearest_O's_metals": "Zn at 1.99 Å (4 O), In at 2.16 Å (5 O)", "Bader_charge_e": 0.52}], "atoms_within_3.5_Å_of_the_moving_H_xyz": "H 0.00 0.00 0.00; O -0.50 -0.20 0.80; Zn 1.26 -1.17 -1.17; In -1.26 1.81 1.00; O -0.25 -0.76 -2.38; O 2.39 0.30 -0.93; Zn 0.50 -0.89 2.38; O -0.73 2.29 -0.99; Zn -1.02 1.13 -2.50; Ga 2.65 1.19 0.67; O 2.21 0.13 2.08; O 1.05 -2.90 -0.44; O 1.66 2.77 0.77; In -2.20 -1.56 -2.01", "imaginary_wavenumber_cm⁻¹": 261, "over_the_lowest_site_eV": {"r²SCAN": 1.12, "HSE06": 1.15, "DD-PBE0": 1.15, "HISS": 1.18, "HSE06, relaxed": 1.15}, "prefactor_from_r²SCAN's_lowest_site_THz": {"100 °C": 50.0, "200 °C": 49.0, "300 °C": 50.0, "400 °C": 51.0}, "share_of_the_network's_resistance_in_r²SCAN": {"100 °C": "32%", "400 °C": "25%"}, "sets_the_barrier_in": ["r²SCAN", "HSE06", "DD-PBE0", "HSE06, relaxed"]}, {"step": "the proton moves to another O", "top": "a saddle", "sites": ["Zn4", "Zn3"], "H_moves_Å": 1.23, "film's_change": {"furthest_move": "O by 0.52 Å", "move_over_0.5_Å": "1 O and 1 Zn"}, "hydrogen": [{"nearest_O_Å": 1.228, "next_O_Å": 1.23, "between_those_O_Å": 2.36, "nearest_O's_metals": "Zn at 1.95 Å (4 O), Zn at 1.96 Å (4 O), Zn at 1.98 Å (4 O)", "Bader_charge_e": 0.59}], "atoms_within_3.5_Å_of_the_moving_H_xyz": "H 0.00 0.00 0.00; O -1.10 -0.08 0.53; O 1.06 -0.56 -0.26; Zn -0.47 -1.85 -0.06; Zn -0.42 -0.07 2.36; Zn 1.00 2.28 0.37; Zn 2.05 -0.42 1.41; O 1.08 1.23 2.05; Zn 1.91 0.09 -1.82; O 1.16 1.97 -1.63; Zn -2.90 0.32 -0.14; O -1.42 0.99 -2.67; O 1.01 -1.58 2.67; O -0.66 -2.86 -1.69", "imaginary_wavenumber_cm⁻¹": 1069, "over_the_lowest_site_eV": {"r²SCAN": 1.18, "HSE06": 1.16, "DD-PBE0": 1.16, "HISS": 1.21, "HSE06, relaxed": 1.15}, "prefactor_from_r²SCAN's_lowest_site_THz": {"100 °C": 570.0, "200 °C": 240.0, "300 °C": 140.0, "400 °C": 100.0}, "share_of_the_network's_resistance_in_r²SCAN": {"100 °C": "21%", "400 °C": "14%"}}, {"step": "the proton turns on its O", "top": "a saddle", "sites": ["Ga2Zn"], "H_moves_Å": 1.82, "film's_change": {"furthest_move": "O by 0.49 Å"}, "hydrogen": [{"nearest_O_Å": 0.968, "next_O_Å": 2.21, "between_those_O_Å": 3.1, "nearest_O's_metals": "Ga at 1.87 Å (4 O), Ga at 1.92 Å (4 O)", "Bader_charge_e": 0.59}], "atoms_within_3.5_Å_of_the_moving_H_xyz": "H 0.00 0.00 0.00; O 0.12 -0.95 0.12; O 0.73 2.02 -0.54; Zn -1.26 1.84 -0.25; Ga 1.53 -1.15 1.41; Ga 0.14 -1.83 -1.54; O -2.08 0.84 1.14; O 2.51 0.34 0.95; Ga 1.69 2.06 1.04; O 0.66 -0.82 2.96; O -0.37 -0.92 -3.04; O 0.38 2.22 2.31; O -1.85 1.77 -2.06; Zn -1.30 1.30 2.85; O 1.85 -2.48 -1.51", "imaginary_wavenumber_cm⁻¹": 385, "over_the_lowest_site_eV": {"r²SCAN": 1.1, "HSE06": 1.1, "DD-PBE0": 1.09, "HISS": 1.11, "HSE06, relaxed": 1.1}, "prefactor_from_r²SCAN's_lowest_site_THz": {"100 °C": 46.0, "200 °C": 48.0, "300 °C": 50.0, "400 °C": 52.0}, "share_of_the_network's_resistance_in_r²SCAN": {"100 °C": "16%", "400 °C": "6%"}}, {"step": "the proton moves to another O", "top": "a saddle", "sites": ["InGaZn", "GaZn2"], "H_moves_Å": 1.6, "film's_change": {"furthest_move": "Zn by 1.05 Å", "move_over_0.5_Å": "1 Zn and 1 In", "bonds_broken": "1 In–O and 1 Zn–O", "bonds_made": "1 Zn–O"}, "hydrogen": [{"nearest_O_Å": 1.22, "next_O_Å": 1.24, "between_those_O_Å": 2.39, "nearest_O's_metals": "Ga at 1.90 Å (4 O), Zn at 2.08 Å (4 O), In at 2.32 Å (5 O)", "Bader_charge_e": 0.6}], "atoms_within_3.5_Å_of_the_moving_H_xyz": "H 0.00 0.00 0.00; O 0.23 1.19 0.16; O -0.72 -1.00 0.07; Zn -0.84 0.39 1.75; Ga -0.57 1.46 -1.55; Ga 0.06 -2.64 0.37; O 0.58 0.64 -2.67; Zn -2.37 -1.11 -1.10; O -2.24 0.72 -1.76; In 1.22 -1.31 -2.54; O 3.09 -0.02 0.29; In 2.41 1.92 0.49; O -2.70 0.67 1.48; O 1.13 -2.75 -1.13; O -0.05 -0.29 3.33", "imaginary_wavenumber_cm⁻¹": 975, "over_the_lowest_site_eV": {"r²SCAN": 1.09, "HSE06": 1.11, "DD-PBE0": 1.13, "HISS": 1.19, "HSE06, relaxed": 1.11}, "prefactor_from_r²SCAN's_lowest_site_THz": {"100 °C": 700.0, "200 °C": 280.0, "300 °C": 170.0, "400 °C": 120.0}, "share_of_the_network's_resistance_in_r²SCAN": {"100 °C": "3%", "400 °C": "8%"}, "sets_the_barrier_in": ["HISS"]}], "long-range_barrier_eV": {"r²SCAN": 1.12, "HSE06": 1.15, "DD-PBE0": 1.15, "HISS": 1.19, "HSE06, relaxed": 1.15}, "its_range_across_methods": {"eV": 0.06, "percent_of_their_mean": 6}, "that_barrier_plus_the_lowest_site's_formation_energy_eV": {"r²SCAN": 0.31, "HSE06": 0.59, "DD-PBE0": 1.03, "HISS": 0.95, "HSE06, relaxed": 0.61}, "level_(+1/−1)_between_the_lowest_forms,_with_H⁻_alone_at_−1,_from_the_conduction_edge_eV": {"r²SCAN": 0.58, "HSE06": 0.35, "DD-PBE0": -0.11, "HISS": -0.03, "HSE06, relaxed": 0.34}, "that_level_with_the_lower_of_H⁻_and_a_hydroxyl_beside_two_trapped_electrons_eV": {"r²SCAN": 0.47, "HSE06": 0.24, "DD-PBE0": -0.2, "HISS": -0.04, "HSE06, relaxed": 0.22}, "methods_agree_on_that_one's_sign": false, "diffusivity": {"100 °C": {"log10_of_D_in_cm²/s": {"r²SCAN": -15.5, "HSE06": -15.7, "DD-PBE0": -15.9, "HISS": -16.9, "HSE06, relaxed": -15.7}, "range_in_decades": 1.4, "log10_of_D_at_the_edge": {"r²SCAN": -15.5, "HSE06": -15.7, "DD-PBE0": -21.2, "HISS": -19.0, "HSE06, relaxed": -15.7}, "proton's_over_deuteron's_in_r²SCAN": 2.2}, "200 °C": {"log10_of_D_in_cm²/s": {"r²SCAN": -12.5, "DD-PBE0": -12.8, "HISS": -13.6}, "range_in_decades": 1.1, "log10_of_D_at_the_edge": {"r²SCAN": -12.5, "DD-PBE0": -16.8, "HISS": -15.1}, "proton's_over_deuteron's_in_r²SCAN": 1.9}, "300 °C": {"log10_of_D_in_cm²/s": {"r²SCAN": -10.5, "HSE06": -10.6, "DD-PBE0": -10.8, "HISS": -11.4, "HSE06, relaxed": -10.6}, "range_in_decades": 0.9, "log10_of_D_at_the_edge": {"r²SCAN": -10.5, "HSE06": -10.6, "HSE06, relaxed": -10.6}, "proton's_over_deuteron's_in_r²SCAN": 1.7}, "400 °C": {"log10_of_D_in_cm²/s": {"r²SCAN": -9.2, "HSE06": -9.3, "DD-PBE0": -9.4, "HISS": -9.9, "HSE06, relaxed": -9.3}, "range_in_decades": 0.8, "log10_of_D_at_the_edge": {"r²SCAN": -9.2, "HSE06": -9.3, "DD-PBE0": -12.1, "HISS": -10.9, "HSE06, relaxed": -9.3}, "proton's_over_deuteron's_in_r²SCAN": 1.6}}, "Arrhenius_fit_of_D": {"activation_energy_eV": {"r²SCAN": 1.06, "HSE06": 1.07, "DD-PBE0": 1.09, "HISS": 1.17, "HSE06, relaxed": 1.07}, "log10_of_D0_in_cm²/s": {"r²SCAN": -1.2, "HSE06": -1.3, "DD-PBE0": -1.2, "HISS": -1.2, "HSE06, relaxed": -1.3}}, "notes": ["The defect was undone at 54 minima of charge +1, and the film gained under 0.05 eV at each.", "At 540 eV, 1 of the search's low minima became the same structure as another, which is counted once."], "run_times": ["rough r²SCAN relaxations of a search, in our DFT code, 18 runs (154 atoms): 29 to 248 s each on 8 vCPUs (AMD EPYC, Intel Xeon).", "rough r²SCAN searches for saddles, from guesses or nudged elastic bands, with their descents, in our DFT code, 120 runs (155 atoms): 25 to 126 s each on one H200.", "rough r²SCAN relaxations of a search, in our DFT code, 42 runs (154 atoms): 7 to 20 s each on one H200.", "rough r²SCAN searches for saddles, from guesses or nudged elastic bands, with their descents, in our DFT code, 16 runs (155 atoms): 73 to 572 s each on 8 vCPUs (AMD EPYC, Intel Xeon).", "r²SCAN relaxation and single point, in our DFT code, 7 runs (155 atoms): 13 to 25 s each on one H200.", "single points in HSE06, DD-PBE0, HISS, with the search for lower states, in our DFT code, 17 runs (155 atoms): 34 to 68 s each on one H200.", "HSE06 relaxation and single point, in our DFT code, 7 runs (155 atoms): 21 to 29 s each on one H200.", "the whole cell's rough r²SCAN force constants, by finite differences, in our DFT code, 17 runs (155 atoms): 99 to 164 s each on one H200.", "r²SCAN saddle search and single point, in our DFT code, 10 runs (155 atoms): 12 to 25 s each on one H200.", "HSE06 saddle search and single point, in our DFT code, 10 runs (155 atoms): 23 to 47 s each on one H200.", "the molecule H₂ in each method, in our DFT code (2 atoms): 46 s on one H200.", "r²SCAN saddle search and single point, in our DFT code, 8 runs (155 atoms): 155 to 430 s each on 8 vCPUs (AMD EPYC, Intel Xeon).", "single points in HSE06, DD-PBE0, HISS, with the search for lower states, in our DFT code, 8 runs (155 atoms): 39 to 51 s each on one H100.", "HSE06 saddle search and single point, in our DFT code, 8 runs (155 atoms): 25 to 43 s each on one H100.", "the whole cell's rough r²SCAN force constants, by finite differences, in our DFT code, 8 runs (155 atoms): 109 to 130 s each on one H100."]}